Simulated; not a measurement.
{"formula": "BaZnPF", "space_group": "P4/nmm", "property": "point defect", "of": {"defect": "F vacancy"}, "method": {"name": "r²SCAN supercell at one k-point, searched from several starting structures in PBEsol, corrected for its size, and set against HSE06's band edges", "program": "VASP 6.6.1, with our DFT code for the band edges and the permittivity, and pydefect 0.10.1 for the correction", "known_error": "Seven anion vacancies' levels were 0.6 eV from measured ones on average; formation energies were 0.5 eV off for Schottky and Frenkel pairs, nearly all in halides, and a like calculation of neutral oxygen vacancies was 0.8 eV off."}, "notes": ["Charges from +1 to −1 were calculated, in a supercell of 64 atoms whose images lie 11.7 Å apart. There, at one mean-value k-point, away from Γ, VASP relaxed five defect structures with PBEsol, and then, with r²SCAN, the best at each charge that the defect held. A relaxation stops, often at its first step in the second functional, once it is predicted to gain under 4 meV more in the first or 8 meV in the second, and that gain is counted. One that runs out of steps may have up to 50 meV left. The size correction (after Kumagai and Oba) uses a static permittivity of 12.8 to 17.4 by axis."], "structure": {"origin_choice": 2, "cell": {"a": 4.141, "c": 9.497}, "sites": [["Ba", "2c", 0.25, 0.25, 0.3312], ["Zn", "2a", 0.75, 0.25, 0], ["P", "2c", 0.25, 0.25, 0.8531], ["F", "2b", 0.75, 0.25, 0.5]], "relaxed_in": "r²SCAN", "starting_structure": "a measured one from the Crystallography Open Database"}, "values": {"host_band_gap_eV": 1.23, "stable_charges": [1, 0], "transition_levels": [{"charges": "+1/0", "above_valence_band_eV": 1.21, "below_conduction_band_eV": 0.01, "kind": "shallow donor"}], "formation_energy_with_fermi_level_at_valence_band_top_eV": {"+1": -0.65, "0": 0.56}, "formation_energy_with_fermi_level_in_mid_gap_eV": -0.04, "growth_for_these_energies": {"favours_the_defect": "most", "chemical_potentials_from_elements_at_0_K_eV": {"F": -5.62}, "in_equilibrium_with": ["solid BaZn₂P₂ (structure by analogy)", "solid BaZn₁₃ from the Materials Project", "solid Ba₂ZnP₂ (structure by analogy)"]}, "opposite_growth": {"chemical_potentials_from_elements_at_0_K_eV": {"F": -4.7}, "in_equilibrium_with": ["solid BaF₂ from the Materials Project", "solid ZnP₂ from the Materials Project", "solid Zn₃P₂ from the Materials Project"], "adds_to_formation_energy_eV": 0.91}}, "ground_state": {"method": "r²SCAN", "program": "our DFT code", "energy_above_hull_meV_per_atom": 0, "magnetic_order": "none"}, "notes_on_the_results": {"notes": ["Aligned by the mean electrostatic potential, HSE06's valence-band top lies 0.29 eV below r²SCAN's, and its conduction-band bottom 0.20 eV above r²SCAN's, whose gap is 0.74 eV with the supercell's settings. Unless it is said below, a deep level stays put while those edges move, so its depth changes by that edge's shift.", "The level (+1/0) is shallow: no deeper state of its electron was found by a search that began in PBEsol, and a hydrogen-like model with a calculated band mass of 0.26 free-electron masses binds it by roughly 0.014 eV.", "At a charge of +1, its 4 nearest Ba (at first 2.62 Å away) move about 0.15 Å outwards, and its 4 nearest F (at first 2.93 Å away) move about 0.2 Å inwards.", "F₂ is taken as no richer than at 1000 K and 1 bar, and all else is at 0 K. With the Fermi level less than 0.65 eV above the valence-band top its energy is below zero, so it would form until it had pushed the Fermi level back.", "The remaining notes are on the crystal's structure and ground state.", "At its size, the gap in r²SCAN is typically 20 to 40% too narrow, by our tests, and can be under half the real one."]}, "run_times": {"this_property": ["Our DFT code, r²SCAN single point (8 atoms, 64 k-points): 8 s on 4 vCPUs (AMD EPYC).", "Our DFT code, HSE06 single point (8 atoms, 147 k-points): 25 s on 16 vCPUs (Intel Xeon).", "Our DFT code, r²SCAN single point with band energies (8 atoms, 147 k-points, bands at 4 k-points): 6 s on 4 vCPUs (Intel Xeon).", "Our DFT code, r²SCAN DFPT Γ-point phonons, permittivity and Born charges with their ground state (8 atoms, 256 k-points, further k-points of its own for the field's response): 48 s on 16 vCPUs (AMD EPYC).", "pydefect, finite-size charge corrections, 4 runs: 2 to 3 s each on 4 vCPUs, summing to 9 s.", "Its runs, timed or not, include those on the perfect crystal, and any on an element, but not those behind its hull of competing phases."]}}